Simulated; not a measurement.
{"formula": "AlAs", "space_group": "F-43m", "property": "point defect", "of": {"defect": "V on Al's site"}, "method": {"name": "HSE06 supercell at one k-point, with the atoms relaxed from where r²SCAN left them after a search in PBEsol, and corrected for its size, with r²SCAN's changes of energy in a larger supercell of 128 atoms", "program": "VASP 6.6.1, with our DFT code for the band gap and the permittivities, and pydefect 0.10.1 for the correction", "known_error": "Twelve levels of V to Ni in five semiconductors, none an oxide or halide, lay 0.2 eV too near the valence band on average and up to 0.75; those tests had no larger supercell and no relaxation in the hybrid."}, "notes": ["Where V has a partly filled d or f shell, its levels are less sure, since its starting structures and spins are r²SCAN's, and a hybrid too can misplace such a shell.", "Only the nearest neighbours are listed, so longer bonds may be left out.", "The remaining notes are on the crystal's structure and ground state.", "The gap in r²SCAN is typically 20 to 30% too narrow, by our tests."], "values": {"host_band_gap_eV": 2.09, "stable_charges": [0, -1], "transition_levels": [{"charges": "0/-1", "above_valence_band_eV": 1.7, "below_conduction_band_eV": 0.4}], "capture_of_a_carrier": {"charge_before": -1, "captures": "hole", "zero_phonon_line_eV": 1.7, "relaxation_energy_eV": 0.21, "mean_phonon_energy_meV": 36, "huang_rhys_factor": 5.8, "classical_barrier_to_nonradiative_capture_eV": 2.67, "emission_peak_if_radiative_eV": 1.49, "emission_width_at_300_K_eV": 0.26}}, "structure": {"cell": {"a": 5.678}, "sites": [["Al", "4a", 0, 0, 0], ["As", "4c", 0.25, 0.25, 0.25]], "relaxed_in": "r²SCAN", "starting_structure": "a measured one from the Crystallography Open Database"}, "ground_state": {"method": "r²SCAN", "program": "our DFT code", "energy_above_hull_meV_per_atom": 0, "magnetic_order": "none"}, "notes_on_the_results": {"notes": ["Charges from +2 to −4 were calculated, in a supercell of 54 atoms whose images lie 12.0 Å apart. There, at one mean-value k-point, away from Γ, VASP relaxed 34 defect structures with PBEsol, and then, with r²SCAN, the best at each charge that the defect held. A relaxation stops, often at its first step in the second functional, once it is predicted to gain under 4 meV more in the first or 8 meV in the second, and that gain is counted. One that runs out of steps may have up to 50 meV left. The size correction (after Kumagai and Oba) uses a static permittivity of 10.2.", "VASP then relaxed the perfect cell and seven of the defect's structures in HSE06, on the same lattice. The perfect cell's atoms hardly moved. The valence-band top is the perfect cell's highest level, moved by r²SCAN's step from its k-point to the true top, and the gap of 2.1 eV is HSE06's by our DFT code.", "With r²SCAN, VASP also relaxed the states that are stable or nearly so in a larger supercell, of 128 atoms whose images lie 16.1 Å apart, and corrected them likewise. That changed their energies by −0.04 eV at +2, 0.00 eV at +1, +0.02 eV at 0 and +0.03 eV at −1. HSE06 wasn't run in that cell, and its energies at those charges are given the same changes.", "As the Fermi level rises through the gap, the defect's charge goes from 0 to −1. (0/−1) lies 1.70 eV above the valence-band top and 0.40 eV below the conduction-band bottom. No positive state was found to be stable in the gap (though the crossing (+1/0) lies only 0.16 eV inside the valence band).", "Counting from the valence-band top, the study from r²SCAN's energies, in the same gap, has (+1/0) at 0.14 eV; (0/−1) at 1.84 eV.", "At a charge of 0, with two unpaired electrons and 90% of the atoms' spin on one V, it has 4 As at 2.48 Å, where Al had 4 As at 2.46 Å. At a charge of −1, with three unpaired electrons and 93% of the atoms' spin on one V, it has 4 As at 2.51 Å, where Al had 4 As at 2.46 Å.", "In HSE06 some of the charge is in a band at a charge of −3 and −4, so those are left out.", "The defect's own relaxation in HSE06 gained 0.01 eV at +2, 0.00 eV at +1, 0.00 eV at 0, 0.01 eV at −1 and 0.01 eV at −2.", "At a charge of −1 the defect can capture a hole from the valence-band top, which frees 1.70 eV. The atoms then move, by 2.1 amu^½ Å in mass-weighted distance, and give 0.21 eV to phonons, so the emission peaks at 1.49 eV. Of that relaxation, 0.04 eV is the correction for the cell's size, mostly for the ions' polarisation beyond it. The motion and its forces are only those within the cell. By the forces that set off that motion, the phonons' mean energy is 36 meV, and so the Huang–Rhys factor is 5.8. That makes the band 0.20 eV wide at half its height in the cold, and 0.26 eV at 300 K. The two states' parabolas cross 2.7 eV up, which is the classical barrier to capture without light. Any error in HSE06's gap passes into these energies. Stiff modes rule the phonons' mean energy, so the Huang–Rhys factor is a lower bound. This isn't the light of a transition within V's own d or f shells, which wasn't calculated. In our one test, HSE06 put the emission of C in GaN 0.6 eV too low."]}, "run_times": {"this_property": ["Our DFT code, r²SCAN single point (2 atoms, 6×6×6 k-mesh): 4 s on 4 vCPUs (AMD EPYC).", "Our DFT code, HSE06 single point with band energies (2 atoms, 6×6×6 k-mesh, bands at 1 k-point): 5 s on 16 vCPUs (AMD EPYC).", "Our DFT code, r²SCAN single point with band energies (2 atoms, 7×7×7 k-mesh, bands at 4 k-points): 5 s on 4 vCPUs (AMD EPYC).", "Our DFT code, r²SCAN DFPT Γ-point phonons, permittivity and Born charges with their ground state (2 atoms, 7×7×7 k-mesh, 7×7×7 k-mesh for the density and further k-points of its own for the field's response): 6 s on 4 vCPUs (AMD EPYC).", "pydefect, finite-size charge corrections, 44 runs: 2 to 3 s each on 4 vCPUs, summing to 90 s.", "Its runs, timed or not, include those on the perfect crystal, and the semilocal search for the defect's structures."]}}